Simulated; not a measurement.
{"formula": "Ba(NH3)(BH4)2", "space_group": "Pnma", "property": "orbital make-up of the electronic states", "method": {"name": "r²SCAN, with Löwdin's projections of the states", "program": "our DFT code", "known_error": "In our tests on 61 crystals, our DFT code and VASP agreed within 0.05 eV on a centre and 1 point on a share nine times in ten, but another choice of orbitals often changes a share by 10 to 60% of itself, and typically moves a centre by 0.1 eV, or by 0.3 for an early metal's d and 0.7 for a metal's p."}, "notes": ["Our DFT code projects the states on free atoms' orbitals, made orthogonal by Löwdin's method, and our own script averages over energy, so counts and shares are approximate.", "A shell's centre is the mean energy of the middle 80% of its filled states, over all its element's atoms, and its marks are the means around their 10% and 90% points. Its count includes its share of the bonds, so a formally empty shell has one too.", "What a shell has below the lowest energy that is counted, as in the 2s bands of N, O and F, is left out, so its count can be short.", "Energies are from the valence-band top, and states are counted down to −12 eV, or −17 for Ba 5p. A shell may have gaps between its marks, so its centre is a mean and needn't be a level. Weight in a distant band can pull a mark far out, and the centre too.", "The shares of the highest filled and the lowest empty state are means over any states that are degenerate with them. Those within 0.3 eV can differ, since a flatter band nearby can outweigh that state.", "The rest of the states lies in shells that aren't named, such as most elements' outer s, or in no orbital, as between the atoms. Most metals' empty p shells aren't projected on, so their neighbours' counts and shares take in part of that weight.", "The empty d shell of Ba is projected on for the shares, and not for the counts.", "The d shell of Ba is wide enough to take in part of the neighbours' states, so its weight in the filled states can be too high.", "These states are calculated without spin–orbit coupling, which would split Ba 5p.", "The remaining notes are on the crystal's structure and ground state.", "The gap in r²SCAN is typically 20 to 30% too narrow, by our tests."], "caution": "The crystal's structure or ground state is in some doubt; see the notes after the results.", "structure": {"cell": {"a": 12.733, "b": 5.007, "c": 9.178}, "sites": [["Ba", "4c", 0.1598, 0.25, 0.073], ["B", "4c", 0.228, 0.25, 0.3921], ["B", "4c", 0.4737, 0.25, 0.6603], ["N", "4c", 0.3813, 0.25, 0.0568], ["H", "4c", 0.1334, 0.25, 0.3718], ["H", "4c", 0.244, 0.25, 0.5233], ["H", "4c", 0.3921, 0.25, 0.7296], ["H", "4c", 0.4032, 0.25, 0.9504], ["H", "4c", 0.4503, 0.25, 0.5306], ["H", "8d", 0.0248, 0.0498, 0.8136], ["H", "8d", 0.0852, 0.5877, 0.6039], ["H", "8d", 0.2328, 0.5518, 0.835]], "relaxed_in": "r²SCAN", "starting_structure": "a measured one from the Crystallography Open Database"}, "values": {"filled_shells": {"Ba 5p": {"electrons_per_atom": 6.0, "centre_eV": -10.35, "lower_mark_eV": -10.5, "upper_mark_eV": -8.9}, "B 2p": {"electrons_per_atom": 2.9, "centre_eV": -1.04, "lower_mark_eV": -1.9, "upper_mark_eV": -0.4}, "N 2p": {"electrons_per_atom": 4.4, "centre_eV": -3.23, "lower_mark_eV": -5.1, "upper_mark_eV": -0.1}, "H 1s": {"electrons_per_atom": 0.9, "centre_eV": -2.64, "lower_mark_eV": -6.4, "upper_mark_eV": -0.5}}, "shares_within_0.3_eV_of_the_valence_band_top_percent": {"N 2p": 57, "H 1s": 18, "B 2p": 14, "Ba 5d": 3, "the rest": 7}, "shares_within_0.3_eV_of_the_conduction_band_bottom_percent": {"Ba 5d": 61, "B 2p": 17, "H 1s": 9, "N 2p": 1, "the rest": 13}, "shares_of_the_highest_filled_state_percent": {"N 2p": 59, "H 1s": 18, "B 2p": 13, "Ba 5d": 4, "the rest": 7}, "shares_of_the_lowest_empty_state_percent": {"Ba 5d": 55, "B 2p": 16, "H 1s": 9, "the rest": 20}}, "ground_state": {"method": "r²SCAN", "program": "our DFT code", "energy_above_hull_meV_per_atom": 0, "magnetic_order": "none"}, "notes_on_the_results": {"notes": ["The highest energy at which Ba 5p holds most of the states is −10.15 eV, and the next band begins 3.20 eV above that.", "The remaining notes are on the crystal's structure and ground state.", "Its volume ends 5% smaller than in the measured structure from which it began, which is beyond the usual error.", "The crystal's relaxation began in space group P2_12_12_1 with 60 atoms in the primitive cell, and ended within 0.03 Å of the higher symmetry of space group Pnma."]}, "run_times": {"this_property": ["Our DFT code, r²SCAN single point with density of states, 2 runs (60 atoms, 45 k-points, 330-point k-mesh for the density of states): 99 s to 1.7 min each on 16 vCPUs (AMD EPYC).", "Of these, the runs added for the analysis of the shells (methods run: r²SCAN) used 27 vCPU-minutes.", "Of these, the runs added for the analysis of the band edges (methods run: r²SCAN) used 26 vCPU-minutes.", "A calculation may also rest on runs that weren't added for it."]}}